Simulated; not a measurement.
{"formula": "Fr2TlMo3F12", "space_group": "R-3m", "property": "effective masses", "method": {"name": "r²SCAN+U without spin–orbit coupling or phonons, as the bare bands' conductivity masses, averaged over each edge's carriers at 300 K", "program": "The DFT code and BoltzTraP2 26.3.1"}, "notes": ["A carrier's mass is the harmonic mean over directions.", "The distance to the next band is the least at one k-point, among the states within 0.1 eV of the edge.", "The masses are averaged over magnetic domains.", "A density-of-states mass is that of one band with both spins which would hold as many carriers.", "Spin–orbit coupling on its heavy atoms can change the masses markedly.", "The moments are held in their order, which a real crystal may have lost at 300 K. Another order, even of nearly the same energy, can halve or double a heavy mass.", "These masses can depend strongly on the U, and with the same U two codes differed by a quarter in one of our tests. Real carriers in such a crystal may hop as small polarons, which are left out.", "Coordinates of k are in the reciprocal axes of the conventional cell.", "The remaining notes are on the crystal's structure and ground state.", "Nearly all the compounds of Fr from which the hull is built are copies of like elements' compounds, so a missing competing phase is likelier than usual.", "The gap in r²SCAN+U may be too narrow, but a U on Mo or W can also open a gap in a crystal that is really a metal.", "r²SCAN+U can choose the wrong magnetic order, or give one to a crystal that really has none."], "caution": "Some of these results are doubtful; see the notes after them.", "structure": {"cell": {"a": 7.857, "c": 19.569}, "sites": [["Fr", "6c", 0, 0, 0.3824], ["Tl", "3a", 0, 0, 0], ["Mo", "9d", 0.5, 0, 0.5], ["F", "18h", 0.1303, 0.8697, 0.1538], ["F", "18h", 0.1494, 0.8506, 0.7304]], "relaxed_in": "r²SCAN+U (U = 2.7 eV on Mo)", "starting_structure": "a guess, made by putting other elements into another crystal's structure, with its cell estimated from like compounds, by learned potentials and a fit to DFT's volumes"}, "values": {"electron_mass_mₑ": 1.4, "electron_masses_by_direction_mₑ": {"in the ab plane": 0.98, "along c": 8.4}, "electron_density_of_states_mass_mₑ": 1.2, "effective_density_of_conduction_states_at_300_K_per_cm3": 3.5e+19, "conduction_bottom_at": "zone-boundary point k = (0, 0, 1.5)", "distance_to_the_next_conduction_band_of_its_spin_eV": 0.27, "distance_to_the_conduction_bottom_of_the_other_spin_eV": 0.13, "hole_mass_mₑ": 4.2, "hole_masses_by_direction_mₑ": {"in the ab plane": 3.0, "along c": 19}, "hole_density_of_states_mass_mₑ": 4.6, "effective_density_of_valence_states_at_300_K_per_cm3": 2.5e+20, "valence_top_at": "Γ", "distance_to_the_next_valence_band_of_its_spin_eV": 0.21, "distance_to_the_valence_top_of_the_other_spin_eV": 0.31}, "ground_state": {"method": "r²SCAN+U", "program": "dft", "energy_above_hull_meV_per_atom": 3, "magnetic_order": "ferrimagnetic", "kind_of_order_is_decided_in_this_method": false}, "notes_on_the_results": {"notes": ["HSE06 puts the conduction bottom at Γ, so the electrons' masses may differ from these.", "The remaining notes are on the crystal's structure and ground state.", "The magnetic order is undecided, since the lowest states are too close to rank with confidence.", "The gap depends on the order: in r²SCAN+U and on the same k-points, another state, with opposed spins and no net moment, has a gap that is 0.36 eV wider.", "In its magnetic order, a distortion strains the crystal by up to 0.3% and shifts atoms by up to 0.02 Å, which is averaged out in the structure that is given."], "on_the_method": {"known_error": "We have no test on magnets or on bands as narrow as its holes', whose masses depend strongly on the functional and the U, and whose real carriers often hop as small polarons."}}, "run_times": {"this_property": ["r²SCAN+U single point with band energies, 5 runs (18 atoms, 128 k-points, spin-polarised): from 71 s (bands at 46 k-points) to 5.7 min (bands at 280 k-points) on 16 vCPUs (Intel Xeon), summing to 15 min.", "BoltzTraP2, band interpolation and Boltzmann transport (18 atoms, 10 bands, 547 irreducible k-points): 6 s on 4 vCPUs (Intel Xeon).", "Together these used 4.1 vCPU-hours."]}}